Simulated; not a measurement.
{"formula": "Cr2VSe4", "space_group": "C2/m", "property": "band gap and magnetic moments under pressure", "method": {"name": "r²SCAN, from cells of slightly less and more volume with the shape and atoms relaxed, at 0 K", "program": "dft", "known_error": "In our tests of r²SCAN on nine mostly stiff crystals without moments, the gap's dE/d ln V was on average 1.0 eV from the measured one and its dE/dP 7 meV per GPa, though a soft crystal's error per GPa can be many times that, and those tests say nothing of a magnet's slopes."}, "notes": ["The remaining notes are on the crystal's structure and ground state.", "r²SCAN can choose the wrong magnetic order, or give one to a crystal that really has none."], "caution": "The crystal's structure or ground state is in some doubt; see the notes after the results.", "structure": {"cell": {"a": 13.459, "b": 3.613, "c": 6.381, "beta": 117.82}, "sites": [["Cr", "4i", 0.2546, 0, 0.271], ["V", "2a", 0, 0, 0], ["Se", "4i", 0.1268, 0, 0.4579], ["Se", "4i", 0.367, 0, 0.0338]], "relaxed_in": "r²SCAN", "starting_structure": "a calculated one from the Open Quantum Materials Database"}, "values": {"gap_slope_with_pressure_meV_per_GPa": -17.7, "gap_slope_with_log_volume_eV": 1.18, "least_direct_gap_slope_with_log_volume_eV": 1.16, "log_moment_slope_with_log_volume": 0.44, "hydrostatic_bulk_modulus_GPa": 66.7}, "ground_state": {"method": "r²SCAN", "program": "dft", "energy_above_hull_meV_per_atom": 0, "band_gap_eV": 0.56, "magnetic_order": "antiferromagnetic"}, "notes_on_the_results": {"notes": ["With 2% less and more volume (steps of 0.02 in ln V), and the shape and atoms relaxed, in the same magnetic order, the pressure changes by +1.39 and −1.27 GPa, which is a bulk modulus of 66.7 GPa. Each 1% of volume changes a by 0.41%, b by 0.30% and c by 0.30%, and the angles too.", "The r²SCAN gap changes by −23 meV when squeezed and by +24 meV when stretched, so dE/d ln V is 1.18 eV and dE/dP is −17.7 meV per GPa.", "The gap stays direct, so the least direct gap has nearly the same slope.", "The integral of the spin density's size, which is 1.34 μB per atom, changes by −0.89% when squeezed and by +0.87% when stretched, so d ln m/d ln V is 0.44.", "The remaining notes are on the crystal's structure and ground state.", "In its magnetic order, a distortion strains the crystal by up to 0.3% and shifts atoms by up to 0.03 Å, which is averaged out in the structure that is given.", "Without a U, the gap in r²SCAN of a compound with moments on an open d shell can be several times too narrow."]}, "run_times": {"this_property": ["r²SCAN relaxation in a fixed cell, 9 runs (14 atoms, 180 k-points, spin-polarised): from 37 s (2 steps) to 65 s (5 steps) on 16 vCPUs (AMD EPYC), summing to 7.5 min.", "r²SCAN single point with band energies, 3 runs (14 atoms, 180 k-points, spin-polarised): from 29 s to 45 s (both of those: bands at 71 k-points) on 16 vCPUs (AMD EPYC), summing to 1.7 min.", "Together these used 2.5 vCPU-hours."]}}